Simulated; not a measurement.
{"formula": "AlN", "space_group": "P6_3mc", "property": "the gap in a hybrid whose share of exact exchange follows the crystal's screening", "method": {"name": "a dielectric-dependent hybrid, starting from the crystal as relaxed in r²SCAN", "program": "dft", "run_in": "DD-r²SCANH", "in_general": "DD-r²SCANH is r²SCAN with a share 1/ε∞ of exact exchange at every range. Elements beyond Ni bring spin–orbit coupling, except beside some lanthanides. Zero-point motion, narrowing wide gaps by up to 1 eV, is omitted. Allowing for both, over 39 solids (Riemelmoser et al., 2026, Nat. Commun. 17, 8323) its mean error was 0.1 eV for gaps under 4.5 eV and 0.4 above. HSE06 rivals it only below 2 eV. The DFT code gives the permittivity and the levels, and our own scripts find the band edges among them.", "caveats": ["This hybrid has no fitted number, but its authors chose r²SCAN as its base by agreement with measured band gaps, and this crystal may have been among those compared."]}, "notes": ["The DFT code calculated the crystal as relaxed in r²SCAN, with no atom moved, in the dielectric-dependent hybrid DD-r²SCANH, which here is r²SCAN with 23.8% exact exchange at every range."], "structure": {"cell": {"a": 3.107, "c": 4.978}, "sites": [["Al", "2b", "1/3", "2/3", 0], ["N", "2b", "1/3", "2/3", 0.3816]], "relaxed_in": "r²SCAN", "starting_structure": "a measured one from the Crystallography Open Database"}, "values": {"band_gap_by_DD-r²SCANH_in_eV": 6.65, "excess_of_the_least_direct_gap_over_the_band_gap_by_DD-r²SCANH_in_eV": 0, "electronic_permittivity_by_r²SCAN": 4.2}, "notes_on_the_results": {"notes": ["That share is the inverse of the electronic permittivity, which by perturbation theory in r²SCAN is 4.20, the mean of the principal values 4.14, 4.14 and 4.33.", "Band gap in DD-r²SCANH, without spin–orbit coupling: 6.65 eV, direct, at Γ."]}, "run_times": {"this_calculation": ["r²SCAN DFPT permittivity and Born charges with their ground state (4 atoms, 320 k-points, 384-point k-mesh for the field's response in a reduced basis): 17 s on 4 vCPUs (Intel Xeon).", "r²SCAN-based global hybrid single point (4 atoms, 144 k-points): 2 s on 16 vCPUs (Intel Xeon).", "Together these used 1.7 vCPU-minutes."]}}